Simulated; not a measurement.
{"formula": "Fe6Ni5Ir", "space_group": "Cmmm", "property": "plasma frequency and Fermi velocity", "method": {"name": "r²SCAN", "program": "The DFT code and BoltzTraP2 26.3.1", "known_error": "In our tests on 28 metals, its plasma frequencies missed the measured ones by 13% in the median and were mostly too high, most of all in the magnets Fe and FeSn, at 1.7 and 2.6 times the measured."}, "notes": ["BoltzTraP2 interpolated the bands from 4570 irreducible k-points. The sums over the Fermi surface are at 300 K, without spin–orbit coupling. The plasma frequency is Drude's, unscreened. All electrons are taken to have one mean free path λ, which isn't calculated. Correlations that make electrons heavier are left out.", "These are the figures of the magnetic order that is given, and can change much with that order.", "The remaining notes are on the crystal's structure and ground state.", "r²SCAN puts the magnetic metals Cr, Fe and Co too low in energy beside many of their compounds, so one that has been made can seem unstable, most of all where that element is among its competing phases.", "r²SCAN can give a metal moments that are too large, or that the real one lacks, and can choose the wrong order."], "values": {"plasma_frequency_eV": 5.46, "rms_fermi_velocity_1e5_m_per_s": 4.27, "resistivity_times_mean_free_path_1e-16_ohm_m2": 8.32, "lowest_plasma_frequency_eV": 4.96, "highest_plasma_frequency_eV": 5.71, "resistivity_times_mean_free_path_along_best_axis_1e-16_ohm_m2": 7.37, "resistivity_times_mean_free_path_along_worst_axis_1e-16_ohm_m2": 10.5, "spin_polarisation_of_current_percent": 29}, "structure": {"cell": {"a": 3.631, "b": 10.815, "c": 7.08}, "sites": [["Fe", "4k", 0, 0, 0.242], ["Fe", "8n", 0, 0.3307, 0.2461], ["Ni", "2b", 0.5, 0, 0], ["Ni", "4i", 0, 0.1669, 0], ["Ni", "4j", 0, 0.1707, 0.5], ["Ir", "2c", 0.5, 0, 0.5]], "relaxed_in": "r²SCAN", "starting_structure": "a calculated one from the Alexandria database"}, "ground_state": {"method": "r²SCAN", "program": "dft", "energy_above_hull_meV_per_atom": 38, "magnetic_order": "ferromagnetic"}, "notes_on_the_results": {"notes": ["The plasma frequency is 5.71 eV along b, 5.69 along a and 4.96 along c, with a root mean square of 5.46.", "The resistivity times λ is 7.37 × 10⁻¹⁶ Ω m² along b, 7.72 along a and 10.5 along c, with a harmonic mean of 8.32.", "The mean plasma frequency is 4.38 eV for the majority spin and 3.27 eV for the minority spin, which add in squares. In these sums the two spins have 0.17 and 0.56 states per eV and atom, with root-mean-square velocities of 7.10 and 2.92 × 10⁵ m/s. With one relaxation time, the current's spin polarisation is 29%, in favour of the majority spin."]}, "run_times": {"this_property": ["r²SCAN single point with band energies, 29 runs (12 atoms, 750 k-points, spin-polarised): from 21 s (bands at 102 k-points) to 91 s (bands at 303 k-points) on 16 vCPUs, summing to 20 min.", "BoltzTraP2, band interpolation and Boltzmann transport, 4 runs (12 atoms, 20 bands): from 21 s (102 irreducible k-points) to 42 s (1,687 irreducible k-points) on 4 vCPUs (AMD EPYC), summing to 1.9 min.", "BoltzTraP2, band interpolation and Boltzmann transport (12 atoms, 20 bands, 4,570 irreducible k-points): 2.0 min on 32 vCPUs (Intel Xeon).", "Together these used 6.6 vCPU-hours."]}}